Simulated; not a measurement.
{"film": "amorphous In–Ga oxide (In:Ga = 2:1)", "defect": "one added H", "method": "Plane-wave PAW DFT in VASP 6.6.1, with the potentials In_d, Ga_d_GW, Zn, O and H, at 450 eV, in a periodic amorphous cell of about 72 metal atoms, made self-consistent at the one k-point (¼, ¼, ¼). Each run begins with a rough one in PBEsol, which in a charged cell gives a BRMIX warning, as it starts from neutral atoms. Every run is a single point at a structure that r²SCAN relaxed in our DFT code, in a cell that a learned potential had quenched. A defect's structure is a minimum from a search about one site. It needn't be the lowest there, nor its charge the stable one. The cell has one defect for about 100 O, and a uniform background cancels any charge. Its O are matched to the perfect film's by the least movement, which also names any vacant site, and a distance from the defect is from the nearest of that site and its H. The O K edge is the absorption of X-rays by one O's 1s electron, in the dipole approximation, as the mean of three polarisations. The cell is made self-consistent, without spin, with a whole 1s electron or half of one taken from that O and from the cell, in the meta-GGA r²SCAN or LAK. With that density held, the empty levels are found at four special k-points. A line's energy is its level, plus the cost in total energy of the whole hole in the same functional, plus one constant for each method, which puts crystalline ZnO's highest peak at 537.6 eV, the median of seven published spectra, which span 1.1 eV. Lines are Gaussians, 1 eV wide at half height, and there are no vibrations or excitations of a second electron. Everything is for 528 to 548 eV. The edge is where the cross-section first reaches 0.25 Mb, the mean energy is weighted by it, and a peak is a maximum that stands out by 3% of the highest. An initial-state shift is the depth of r²SCAN's 1s level with no hole, less the mean in the perfect cell. For that, the levels of the half of the atoms that lie furthest from the defect are aligned with the perfect cell's. The O is the hydroxyl's, or at a vacancy the one within 4 Å whose level the vacancy changes most, up or down. It's compared with the O at the same site of the perfect film. A film's spectrum would be the mean over all its O. The initial-state shifts aren't corrected for the charged defect's periodic images or background. In, Ga and Zn count as bonded to O within 2.65, 2.35 and 2.5 Å, and to H within 2.45, 2.2 and 2.25, and H to O within 1.3.", "film's_making": "The film is modelled by 8 cubic, periodic and stoichiometric cells of 180 atoms, with no surface and no hydrogen of their own. A learned potential cooled each from a melt, at 10 K/ps from 1,900 to 700 K, at no pressure. r²SCAN relaxed the cells to zero pressure, though a cube keeps a shear stress of about 1 GPa, and aged them: it put a vacancy (neutral, and +2) or a proton at each O, or a hydride beside each metal atom, relaxed, undid that and relaxed again, and kept any form that was over 0.04 eV lower with no O–O or metal–metal bond. A wider search can still find lower ones. A sputtered or ALD film isn't made so, and its structure may differ.", "known_errors": "At three sites in r²SCAN with a whole hole, a 3×3×3 mesh in place of the four k-points changed the cross-section by 1% on average, and moved the edge and peaks by at most 0.1 eV, though a faint peak can come or go. No larger cell was tried, and no second code has repeated a spectrum.", "lab_check": "Six measured peaks of crystalline β-Ga₂O₃, In₂O₃ and Mg(OH)₂ were compared with our nearest ones. On the scale that we had fixed beforehand, from the highest peaks of ZnO and MgO, r²SCAN's with a whole hole were 1.0 eV off on average, or 30% of the peaks' spacing, which misses our bar of 15%. That matched different peaks of MgO, so after seeing the spectra we set the scale here on ZnO alone. On it the miss is 0.5 eV (15%) with a whole hole in either functional, which is no fresh test. Half a hole does as well on the oxides, but gives no separate first peak in the hydroxide. The heights weren't checked, and we found no measured spectrum of a film like these or of a defect.", "series": "O K edges: added H atoms in amorphous In–Ga oxide (In:Ga = 2:1)", "cell": {"name": "cell 5, site 123", "atoms_with_no_defect": "In48 Ga24 O108", "side_Å": 13.2, "film's_density_g/cm³": 6.44}, "charge": "+1", "hydrogen_is": "a hydroxyl", "atoms_within_4_Å_of_the_defect_or_described_below,_by_their_numbers_in_this_cell,_xyz_in_Å": "H 180: 0.00 0.00 0.00; O 175: 0.01 0.30 -0.96; O 163: 0.27 0.19 1.60; Ga 67: 1.65 -0.41 -1.58; In 16: -1.06 2.20 -0.09; Ga 70: 0.72 -1.57 1.93; O 167: 1.09 -2.14 -1.62; O 123: -2.54 1.02 -1.00; O 119: -0.60 -2.62 1.22; In 11: -1.64 -0.22 -2.52; O 132: 3.11 0.18 -0.65; O 107: 0.14 3.01 1.42; O 91: 2.31 -2.14 1.13; In 0: 1.70 1.80 2.29; O 83: -2.48 1.65 1.66; In 21: -1.18 0.79 3.11; O 179: 0.40 3.17 -1.30; O 145: -2.58 -1.88 -1.75; O 159: 2.03 0.50 -3.18; In 3: -2.35 -3.05 0.02; O 176: -0.48 1.14 -3.68; In 44: -3.86 0.31 0.52", "O": "atom 175", "is": "a hydroxyl's O", "neighbours_(and_how_many_O_each_metal_has)": "Ga at 1.89 Å (4 O), In at 2.33 Å (6 O), In at 2.35 Å (6 O); H at 1.003 Å", "from_the_defect_Å": 1.0, "in_the_perfect_film": "Ga at 1.82 Å (4 O), In at 2.15 Å (6 O), In at 2.16 Å (6 O), In at 2.56 Å (6 O)", "moved_from_there_Å": 0.55, "initial-state_shift_in_r²SCAN_eV": 0.82, "of_which_the_change_from_the_perfect_film_eV": 1.17, "absorption_in_the_perfect_film": {"cross-section_in_Mb_at_every_0.5_eV_from_528_eV": {"r²SCAN, whole hole": "0.00 0.00 0.00 0.00 0.00 0.02 0.04 0.10 0.23 0.46 0.80 1.08 1.01 0.78 0.63 0.59 0.67 0.68 0.60 0.59 0.62 0.65 0.78 0.86 0.82 0.68 0.52 0.43 0.40 0.38 0.35 0.34 0.35 0.37 0.39 0.41 0.43 0.43 0.41 0.41 0.41", "r²SCAN, half a hole": "0.00 0.00 0.00 0.00 0.02 0.04 0.08 0.15 0.26 0.44 0.74 0.97 0.97 0.82 0.69 0.74 0.80 0.74 0.68 0.67 0.69 0.77 0.91 1.06 1.05 0.85 0.65 0.55 0.52 0.48 0.43 0.41 0.43 0.46 0.48 0.49 0.48 0.46 0.47 0.47 0.47", "LAK, whole hole": "0.00 0.00 0.00 0.00 0.00 0.02 0.05 0.11 0.25 0.48 0.81 1.06 0.98 0.77 0.62 0.59 0.66 0.63 0.54 0.55 0.58 0.62 0.74 0.83 0.80 0.67 0.51 0.42 0.39 0.37 0.35 0.33 0.34 0.37 0.38 0.40 0.42 0.42 0.40 0.40 0.40"}, "peaks_in_eV_(and_Mb)": {"r²SCAN, whole hole": "533.6 (1.09), 536.3 (0.69), 539.5 (0.86)", "r²SCAN, half a hole": "533.7 (1.00), 536.0 (0.80), 539.7 (1.09)", "LAK, whole hole": "533.6 (1.07), 536.1 (0.66), 539.6 (0.83)"}, "edge_eV": {"r²SCAN, whole hole": 532.06, "r²SCAN, half a hole": 531.96, "LAK, whole hole": 532.01}, "mean_energy_eV": {"r²SCAN, whole hole": 538.85, "r²SCAN, half a hole": 539.08, "LAK, whole hole": 538.81}}, "absorption_with_the_defect": {"cross-section_in_Mb_at_every_0.5_eV_from_528_eV": {"r²SCAN, whole hole": "0.00 0.00 0.00 0.00 0.00 0.00 0.00 0.00 0.01 0.02 0.06 0.16 0.35 0.60 0.88 0.99 0.97 0.91 0.98 1.17 1.07 0.82 0.75 0.86 0.92 0.94 0.88 0.76 0.69 0.56 0.42 0.38 0.42 0.47 0.45 0.42 0.41 0.40 0.37 0.36 0.36", "r²SCAN, half a hole": "0.00 0.00 0.00 0.00 0.00 0.00 0.00 0.01 0.02 0.04 0.09 0.18 0.30 0.50 0.72 0.80 0.77 0.74 0.87 1.04 1.01 0.85 0.77 0.82 0.97 1.06 1.05 1.06 1.08 0.92 0.69 0.60 0.62 0.61 0.56 0.56 0.55 0.50 0.45 0.45 0.46", "LAK, whole hole": "0.00 0.00 0.00 0.00 0.00 0.00 0.00 0.00 0.01 0.02 0.06 0.15 0.32 0.56 0.84 1.00 1.04 0.99 0.98 1.12 1.03 0.78 0.69 0.80 0.87 0.88 0.86 0.76 0.68 0.57 0.44 0.37 0.39 0.45 0.45 0.41 0.41 0.40 0.37 0.35 0.36"}, "peaks_in_eV_(and_Mb)": {"r²SCAN, whole hole": "535.6 (0.99), 537.6 (1.18), 540.4 (0.94), 544.6 (0.47)", "r²SCAN, half a hole": "535.5 (0.80), 537.7 (1.05), 541.8 (1.09)", "LAK, whole hole": "536.0 (1.04), 537.6 (1.13), 540.6 (0.89), 544.7 (0.46)"}, "edge_eV": {"r²SCAN, whole hole": 533.77, "r²SCAN, half a hole": 533.81, "LAK, whole hole": 533.83}, "mean_energy_eV": {"r²SCAN, whole hole": 539.73, "r²SCAN, half a hole": 540.4, "LAK, whole hole": 539.74}}, "change_from_the_perfect_film_eV": {"edge": {"r²SCAN, whole hole": 1.71, "r²SCAN, half a hole": 1.85, "LAK, whole hole": 1.82}, "mean energy": {"r²SCAN, whole hole": 0.88, "r²SCAN, half a hole": 1.32, "LAK, whole hole": 0.93}}, "run_times": ["r²SCAN ground state, with core levels and field gradients, in VASP, 2 runs (180 to 181 atoms): 514 to 672 s each on 16 vCPUs (AMD EPYC, Intel Xeon).", "r²SCAN single point with a core hole, and its absorption at that density, in VASP, 2 runs (180 to 181 atoms): 1,518 to 1,550 s each on 16 vCPUs (AMD EPYC).", "r²SCAN single point with half a core hole, and its absorption at that density, in VASP, 2 runs (180 to 181 atoms): 3,108 to 3,979 s each on 16 vCPUs (AMD EPYC, Intel Xeon).", "LAK single point with a core hole, and its absorption at that density, in VASP, 2 runs (180 to 181 atoms): 1,698 to 3,805 s each on 16 vCPUs (AMD EPYC).", "LAK ground state, with core levels and field gradients, in VASP, 2 runs (180 to 181 atoms): 923 to 1,125 s each on 16 vCPUs (AMD EPYC)."]}